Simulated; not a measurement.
{"formula": "Ag2HgIrF8", "space_group": "P2/m", "property": "a calculation that gave no result", "of": {"calculation": "magnetocrystalline anisotropy", "settings": {"functional": "r2SCAN", "self-consistent": false}}, "method": {"name": "magnetocrystalline anisotropy, for the crystal as relaxed in r²SCAN", "program": "dft"}, "notes": ["The remaining notes are on the crystal's structure and ground state.", "The magnetic orders were compared without spin–orbit coupling, which is strong on Ir, and can change which is lowest.", "r²SCAN can choose the wrong magnetic order, or give one to a crystal that really has none."], "caution": "The crystal's structure or ground state is in some doubt; see the notes after the results.", "structure": {"cell": {"a": 4.664, "b": 7.41, "c": 5.331, "beta": 94.24}, "sites": [["Ag", "2i", 0, 0.2574, 0], ["Hg", "1g", 0.5, 0, 0.5], ["Ir", "1h", 0.5, 0.5, 0.5], ["F", "2m", 0.1406, 0, 0.2514], ["F", "2n", 0.1502, 0.5, 0.2823], ["F", "4o", 0.3771, 0.3014, 0.7115]], "relaxed_in": "r²SCAN", "starting_structure": "a calculated one from the Alexandria database"}, "ground_state": {"method": "r²SCAN", "program": "dft", "energy_above_hull_meV_per_atom": 12, "magnetic_order": "antiferromagnetic"}, "notes_on_the_results": {"notes": ["The anisotropy is not settled, since second variation couldn't be solved, and self-consistent runs alone aren't made for an order of so low a symmetry. The finest k-mesh has 45 points, with a smearing of 0.05 eV.", "The remaining notes are on the crystal's structure and ground state.", "The ground state's band edges weren't searched for again with spin–orbit coupling, so its gap with that may be too wide.", "Without a U, the gap in r²SCAN of a compound with moments on an open d shell can be several times too narrow.", "Spin–orbit coupling takes the ground state's largest spin moment from 0.45 to 0.30 μB."]}, "run_times": {"this_calculation": ["r²SCAN single point with force-theorem magnetic anisotropy, stopped by an error (24 atoms, 45 k-points, spin-polarised): 22 s on 16 vCPUs (AMD EPYC).", "r²SCAN single point (24 atoms, 45 k-points, spin-polarised): 34 s on 16 vCPUs (Intel Xeon).", "pymatgen, Ewald sums of magnetic dipoles: 1 s on 4 vCPUs (Intel Xeon).", "Together these used 15 vCPU-minutes."]}}